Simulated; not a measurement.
{"fragment": "SiCl2CH3", "formula": "SiCH3Cl2", "face": "ZrSi₂(021)", "about": "Part of a network of reactions for the thermal atomic layer deposition of ZrSi2 on itself. The slab was cut from the crystal at rev-vdW-DF2's lattice (a = 3.698, b = 14.789, c = 3.674 Å), and is 8.9 Å thick, with its lowest 56% of atoms held and Si outermost. In rev-vdW-DF2 it had the lowest surface energy, by only 2.8%, of 36 endings of 9 low-index faces that aren't polar, each in its smallest cell, at chemical potentials midway between those of the film's equilibria with its two neighbouring solids. In rev-vdW-DF2's tests of this slab with Cl, CO and an adatom, a finer k-mesh than the energies' moved an energy of adsorption by up to 0.02 eV (1.3%), a wider cell (where the site was the same) by 0.03 eV (2.3%), and more held layers by 0.10 eV (7.1%), where the percentages are of those energies' mean size. By rev-vdW-DF2's static energies this ending would take up more Si even at the film's Si-poor limit, so a lone fragment here binds to a face that would probably be partly covered.", "method": "Plane-wave PAW DFT. rev-vdW-DF2 made the structures and vibrations, from starts that learned potentials proposed, and r²SCAN+rVV10, optB88-vdW and RPBE are single points on those structures. optB88-vdW is close kin to rev-vdW-DF2, so their agreement shows little, and RPBE has no dispersion, so it binds large fragments too weakly. A star marks what is adsorbed. Each fragment is alone in its cell on a clean face, where a film that grows is crowded and rough. Energies are electronic, with no zero-point energy unless they say so. The slab is Zr18Si36, with its lowest 30 atoms held, in a cell of 0.92 nm² by 25 Å, with a dipole correction. Its k-mesh is 2×2 shifted for structures and 3×3 for energies, which are extrapolated from a Gaussian smearing of 0.2 eV. Each energy had a search for lower electronic states. rev-vdW-DF2's also tested for a magnet, and the other methods have spin only where it found one. Free molecules and solids were relaxed in rev-vdW-DF2 too, in cells and meshes of their own, and each method has one cutoff for them and the slab. Atoms count as bonded within 1.22 times the sum of their covalent radii plus 0.1 Å, and hollows of different stacking aren't told apart. Wavenumbers are with the slab held still, so by the reduced mass the stretch of a bond to one of its atoms is too low, by up to about half where that atom is much the lighter.", "search": "The learned potential PET-MAD relaxed 112 starts, which were made by docking it at random sites. It then tried 64 changes to the lowest. Another learned potential relaxed 144 more starts. DFT relaxed 4 of the proposed structures.", "known_errors": ["Against 9 binding energies of H, O and small molecules on Ru, Rh and Ir, derived from measurements, the mean absolute error was 0.33 eV (29% of the mean size) in rev-vdW-DF2, 0.49 (43%) in r²SCAN+rVV10, 0.33 (29%) in optB88-vdW and 0.29 (25%) in RPBE. In rev-vdW-DF2, all of them were too strong. RPBE's error is mostly that of NH₃ and two alkanes, which it binds too weakly or not at all. In rev-vdW-DF2, 7 differences between them of over 0.2 eV (0.61 on average) were 25% off, and 100% had the right sign. So rev-vdW-DF2 missed our pass mark (0.2 eV and 25%, with differences under 50% off and 85% right in sign). Trends between faces are barely tested. No measured case had a halogen, a precursor or a large ligand, or was on Mo or a compound.", "A random 75 early fragments were searched again, about three times as hard and from another seed. In rev-vdW-DF2 that found a state over 0.1 eV lower (3% of a mean formation energy) in 6 of them, by at most 0.8 eV. The larger ones among them had had about 50 to 65 starts on PET-MAD, where later ones have 112."], "first_starts_that_became_something_else_on_PET-MAD": {"SiClCH3* + Cl*": 11, "CH3* + SiCl2*": 1}, "formation_energy_eV": {"reaction": "CH4(g) + SiH4(g) + 2 HCl(g) → SiCl2CH3* + 3.5 H2(g)", "rev-vdW-DF2": -2.64, "r²SCAN+rVV10": -2.77, "optB88-vdW": -2.73, "RPBE": -1.46, "range": "1.31 eV, 55% of their mean size (0.13 eV without RPBE)", "signs": "agree"}, "in_rev-vdW-DF2": {"bonded": "Si to 1 Si; Cl to 1 Zr", "bonds_to_the_slab_Å": {"Si5–Si(s)": [2.32], "Cl6–Zr(s)": [2.95]}, "own_bonds_Å": {"C1–H2": 1.1, "C1–H3": 1.1, "C1–H4": 1.1, "C1–Si5": 1.86, "Si5–Cl6": 2.14, "Si5–Cl7": 2.08}, "bader_charge_e": -0.32, "bader_charges_e": {"C1": -0.74, "H2": 0.03, "H3": 0.04, "H4": 0.04, "Si5": 1.82, "Cl6": -0.76, "Cl7": -0.75}, "work_function_eV": {"clean": 4.95, "with_it": 4.64}, "d_band_centre_of_the_bonded_atoms_when_clean_eV": 1.31, "largest_move_of_a_slab_atom_Å": 0.24, "wavenumbers_cm-1": "37 50 61 93 110 146 170 184 194 299 427 494 703 766 779 1232 1387 1392 2934 3019 3023", "poses_and_their_eV_above_it_on_the_structures_mesh": [["Si to 1 Si; Cl to 1 Zr", 0.0], ["Si to 1 Si; Cl to 1 Zr", 0.12]], "structure_Å": "C1 0.00 0.00 2.73; H2 0.98 -0.50 2.66; H3 -0.32 0.01 3.78; H4 0.11 1.03 2.37; Si5 -1.26 -0.92 1.71; Cl6 -3.10 0.14 1.92; Cl7 -1.55 -2.77 2.63; Si(s) -1.01 -1.16 -0.58; Zr(s) -3.37 0.40 -1.00"}, "run_times": ["a search for a fragment's poses with the learned potential PET-MAD (61 atoms): 218 s on 16 vCPUs (AMD EPYC).", "relaxations with a learned potential, and not DFT (61 atoms): 10 s on one shared H100.", "rev-vdW-DF2 relaxation of a slab, 5 runs (54 to 61 atoms): 18 to 196 s each on 16 vCPUs (AMD EPYC, Intel Xeon).", "rev-vdW-DF2 single point on a slab, with a search for lower electronic states, 3 runs (54 to 61 atoms): 11 to 188 s each on 16 vCPUs (AMD EPYC).", "r²SCAN+rVV10 single point on a slab, with a search for lower electronic states, 2 runs (54 to 61 atoms): 91 to 105 s each on 16 vCPUs (Intel Xeon).", "optB88-vdW single point on a slab, with a search for lower electronic states, 2 runs (54 to 61 atoms): 28 to 50 s each on 16 vCPUs (Intel Xeon).", "RPBE single point on a slab, with a search for lower electronic states, 2 runs (54 to 61 atoms): 16 to 35 s each on 16 vCPUs (AMD EPYC, Intel Xeon).", "rev-vdW-DF2 force constants of an adsorbate by finite differences in the DFT code, 2 runs (61 atoms): 119 to 745 s each on 16 vCPUs (AMD EPYC, Intel Xeon)."]}